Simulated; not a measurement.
{"formula": "Cs2MnV2O6Br2", "space_group": "Cmm2", "property": "Bader charges", "method": {"name": "r²SCAN+U (U = 1.7 eV on Mn and 1 eV on V), with Bader's analysis of the density", "program": "our DFT code", "known_error": "In our tests on over 100 crystals, our DFT code's and VASP's mean charges of an element differed by 0.01 e in the median, and by about 0.3 e at most, in perchlorates, where our DFT code's match a calculation with all the electrons."}, "notes": ["Sites are numbered by element in the order of the structure's list, and are given only where an element's atoms differ by 0.05 e or more.", "A Bader charge is not an oxidation state: in a salt it's usually smaller, and in an alloy it also counts how the atoms share the space.", "Our own script averages the atoms' charges, and gives any maximum of the density on a bond between two like atoms of a non-metal or metalloid to those atoms.", "The remaining notes are on the crystal's structure and ground state.", "In our tests on oxides of divalent Mn or Ni, the gap in r²SCAN with a U was mostly too narrow, by up to 1.8 eV.", "r²SCAN+U can choose the wrong magnetic order, or give one to a crystal that really has none."], "structure": {"cell": {"a": 5.671, "b": 17.862, "c": 5.724}, "sites": [["Cs", "4e", 0, 0.3656, 0], ["Mn", "2a", 0, 0, 0.467], ["V", "4e", 0, 0.1999, 0.4943], ["O", "4c", 0.25, 0.25, 0.3833], ["O", "4e", 0, 0.1117, 0.3972], ["O", "4e", 0, 0.2018, 0.7769], ["Br", "2a", 0, 0, 0.9275], ["Br", "2b", 0, 0.5, 0.4745]], "relaxed_in": "r²SCAN+U (U = 1.7 eV on Mn and 1 eV on V)", "starting_structure": "a calculated one from the Materials Project"}, "values": {"mean_charges_e": {"Cs": 0.89, "Mn": 1.48, "V": 2.27, "O": -1.05, "Br": -0.76}, "charges_of_unlike_sites_e": {"O1": -1.14, "O2": -1.07, "O3": -0.93}, "mean_basin_volumes_Å3": {"Cs": 37.2, "Mn": 12.2, "V": 7.9, "O": 18.5, "Br": 38.3}}, "ground_state": {"method": "r²SCAN+U", "program": "our DFT code", "energy_above_hull_meV_per_atom": 11, "magnetic_order": "antiferromagnetic"}, "run_times": {"this_property": ["Our DFT code, r²SCAN+U single point with Bader charges (26 atoms, 96 k-points, spin-polarised): 62 s on 16 vCPUs (AMD EPYC)."]}}